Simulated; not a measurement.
{"series": "Ru(cymene)(chd)* → Ru(cymene)* + chd* (cymene is p-cymene, C10H14) (chd is 1,3-cyclohexadiene, C6H8) on Ru(10-15)", "what_changes": "the layer that covers the face", "about": "These values are gathered from the members' own records, and the series may have further members that aren't given here. A pair of members is compared in the methods that have both. The methods disagree on it if two put it in opposite orders, each by more than any stated margin, and it's otherwise too close to tell if one is within that margin. Signs are counted likewise. A percentage is null where the mean size is within the margin. Agreement between methods doesn't show that they're right.", "quantities": [{"quantity": "the top above the free molecule, in eV", "methods_and_checks": ["Plane-wave PAW DFT. rev-vdW-DF2 made the structures and vibrations, from starts that learned potentials proposed, and r²SCAN+rVV10, optB88-vdW and RPBE are single points on those structures. optB88-vdW is close kin to rev-vdW-DF2, so their agreement shows little. RPBE has no dispersion, so it binds large fragments too weakly, to the slab and to each other. A star marks what is adsorbed. Energies are electronic, with no zero-point energy unless they say so. PET-MAD ran with D3 dispersion. A covered cell keeps its whole layer, and no barrier to getting through that is counted. Against 15 barriers of small molecules on Ru, Rh, Ir and NiAl, derived from measurements (three are those of functionals that match molecular beams, one of them RPBE), the mean absolute error was 0.41 eV (46% of the mean size) in rev-vdW-DF2, 0.50 (55%) in r²SCAN+rVV10, 0.35 (39%) in optB88-vdW and 0.16 (18%) in RPBE. On average rev-vdW-DF2 put the 7 from the gas 0.56 eV (77%) too low, the 5 splittings on the surface 0.29 eV (31%) too low and the 3 recombinations 0.28 eV (22%) too high. In rev-vdW-DF2, 29 differences between them of over 0.2 eV (0.87 on average) were 58% off, and 86% had the right sign. So rev-vdW-DF2 missed our pass mark (0.2 eV and 25%, with differences under 50% off and 85% right in sign). RPBE met it. Trends between faces are barely tested. No measured case had a halogen, a precursor or a large ligand, or was on Mo or a silicide. That check is of clean faces. Among spectators only two values were checked, water's binding among O on Ru and CO's barrier to burning among O on Rh (with 0.44 of a layer, against the measured 0.5), and the mean absolute error was 0.18 eV (20% of the mean size) in rev-vdW-DF2, 0.33 (37%) in r²SCAN+rVV10, 0.18 (21%) in optB88-vdW and 0.27 (30%) in RPBE. These are too few for a pass."], "members": [{"member": "none", "rev-vdW-DF2": -5.18, "r²SCAN+rVV10": -5.86, "optB88-vdW": -5.12, "RPBE": -1.82}, {"member": "cymene*, 1 in the cell, or 0.6 a nm² (cymene is p-cymene, C10H14)", "note": "The Ru–C distance is already 2.58 Å in the minimum before this saddle, which is past what counts as a bond. Its own record lists doubts. ", "rev-vdW-DF2": -4.21, "r²SCAN+rVV10": -4.84, "optB88-vdW": -4.06, "RPBE": 0.13}, {"member": "CO*, 10 in the cell, or 5.9 a nm²", "note": "Its own record lists doubts.", "rev-vdW-DF2": -3.76, "r²SCAN+rVV10": -4.58, "optB88-vdW": -3.66, "RPBE": 1.67}, {"member": "NH*, 10 in the cell, or 5.9 a nm²", "note": "Its own record lists doubts. ", "rev-vdW-DF2": -2.16, "r²SCAN+rVV10": -2.6, "optB88-vdW": -2.22, "RPBE": 1.6}, {"member": "O*, 10 in the cell, or 5.9 a nm²", "note": "Its own record lists doubts. ", "rev-vdW-DF2": -2.52, "r²SCAN+rVV10": -3.04, "optB88-vdW": -2.69, "RPBE": 0.94}, {"member": "H*, 20 in the cell, or 11.8 a nm²", "note": "The Ru–C distance is already 2.64 Å in the minimum before this saddle, which is past what counts as a bond. Its own record lists doubts.", "rev-vdW-DF2": -3.21, "r²SCAN+rVV10": -3.89, "optB88-vdW": -2.9, "RPBE": 0.66}], "agreement": {"margin": 0.05, "all methods but RPBE": {"on_each_member's_sign": {"agree": 6, "disagree": 0}, "on_each_pair's_order": {"agree": 15, "disagree": 0}}, "all methods": {"on_each_member's_sign": {"agree": 1, "disagree": 5}, "on_each_pair's_order": {"agree": 12, "disagree": 3}}, "r²SCAN+rVV10 against rev-vdW-DF2": {"on_each_member's_sign": {"agree": 6, "disagree": 0}, "on_each_pair's_order": {"agree": 15, "disagree": 0}, "mean_difference": -0.628, "mean_absolute_difference_as_percent_of_the_mean_size": 17.9, "mean_absolute_difference_in_changes_between_members_as_percent_of_their_mean_size": 11.7}, "optB88-vdW against rev-vdW-DF2": {"on_each_member's_sign": {"agree": 6, "disagree": 0}, "on_each_pair's_order": {"agree": 15, "disagree": 0}, "mean_difference": 0.065, "mean_absolute_difference_as_percent_of_the_mean_size": 4.0, "mean_absolute_difference_in_changes_between_members_as_percent_of_their_mean_size": 14.8}, "RPBE against rev-vdW-DF2": {"on_each_member's_sign": {"agree": 1, "disagree": 5}, "on_each_pair's_order": {"agree": 12, "disagree": 3}, "mean_difference": 4.04, "mean_absolute_difference_as_percent_of_the_mean_size": 115.1, "mean_absolute_difference_in_changes_between_members_as_percent_of_their_mean_size": 63.2}}}]}